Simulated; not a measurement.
{"formula": "Zr3Ni3Zn", "space_group": "Cmcm", "property": "orbital make-up of the electronic states", "method": {"name": "r²SCAN, with Löwdin's projections of the states", "program": "our DFT code", "known_error": "In our tests on 61 crystals, our DFT code and VASP agreed within 0.05 eV on a centre and 1 point on a share nine times in ten, but another choice of orbitals often changes a share by 10 to 60% of itself, and typically moves a centre by 0.1 eV, or by 0.3 for an early metal's d and 0.7 for a metal's p."}, "notes": ["Our DFT code projects the states on free atoms' orbitals, made orthogonal by Löwdin's method, and our own script averages over energy, so counts and shares are approximate.", "A shell's centre is the mean energy of the middle 80% of its filled states, over all its element's atoms, and its marks are the means around their 10% and 90% points. Its count includes its share of the bonds, so a formally empty shell has one too.", "In our tests against measurement (in arXiv:1505.05245 and arXiv:2007.11150), r²SCAN put the d states of Zn and Cd 1.6 to 3.2 eV too high.", "Energies are from the Fermi level, and states are counted down to −12 eV, or −17 for Zr 4d and Zn 3d. A shell may have gaps between its marks, so its centre is a mean and needn't be a level. Weight in a distant band can pull a mark far out, and the centre too.", "Densities of states are of both spins, and are converged to about 5%, except beside narrow peaks and in dips. Those at the Fermi level are averaged over about 0.1 eV, so beside a steep edge they take in its tail.", "The rest of the states lies in shells that aren't named, such as most elements' outer s, or in no orbital, as between the atoms. Most metals' empty p shells aren't projected on, so their neighbours' counts and shares take in part of that weight."], "structure": {"cell": {"a": 3.938, "b": 9.302, "c": 12.315}, "sites": [["Zr", "4c", 0, 0.0199, 0.25], ["Zr", "8f", 0, 0.3, 0.1053], ["Ni", "4c", 0, 0.7442, 0.25], ["Ni", "8f", 0, 0.4121, 0.5949], ["Zn", "4a", 0, 0, 0]], "relaxed_in": "r²SCAN", "starting_structure": "a calculated one from the Alexandria database"}, "values": {"filled_shells": {"Zr 4d": {"electrons_per_atom": 3.2, "centre_eV": -2.16, "lower_mark_eV": -4.4, "upper_mark_eV": -0.2}, "Ni 3d": {"electrons_per_atom": 8.8, "centre_eV": -2.44, "lower_mark_eV": -3.4, "upper_mark_eV": -1.3}, "Zn 3d": {"electrons_per_atom": 9.9, "centre_eV": -7.41, "lower_mark_eV": -7.5, "upper_mark_eV": -7.2}}, "states_at_the_fermi_level_per_eV_per_atom": 0.93, "mean_states_per_eV_per_atom_in_ranges_from_the_fermi_level": {"−1.5 to 0 eV": 0.78, "−0.3 to 0 eV": 1.07, "0 to 0.3 eV": 0.92, "0 to 1.5 eV": 0.9}, "shares_at_the_fermi_level_percent": {"Zr 4d": 55, "Ni 3d": 28, "the rest": 18}, "states_at_the_fermi_level_per_eV_per_atom_of_its_element": {"Zr 4d": 1.19, "Ni 3d": 0.6, "Zn 3d": 0.015}}, "ground_state": {"method": "r²SCAN", "program": "our DFT code", "energy_above_hull_meV_per_atom": 55, "magnetic_order": "none"}, "notes_on_the_results": {"notes": ["Within 1.5 eV of the Fermi level the density of states, per eV and atom and averaged over about 0.1 eV, is highest (1.12) at −0.10 eV. Within 1.5 eV of the Fermi level it is lowest (0.48) at −0.55 eV."]}, "run_times": {"this_property": ["Our DFT code, r²SCAN single point with density of states (14 atoms, 300 k-points, 1,944-point k-mesh for the density of states): 1.9 min on 16 vCPUs (Intel Xeon)."]}}